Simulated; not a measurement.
{"formula": "Ta2O5", "space_group": "Pmma", "property": "band gap", "method": {"name": "HSE06, without phonons or spin–orbit coupling, but for the values that name the coupling", "program": "dft", "known_error": "In our tests on 25 oxides of early transition metals to which it gave 2 to 4 eV, HSE06 missed the measured gap, mostly an edge of absorption, by 0.4 eV on average, and was usually too wide."}, "notes": ["The change that spin–orbit coupling makes to the gap is from HSE06 made self-consistent with it.", "Coordinates of k are in the reciprocal axes of the conventional cell."], "caution": "The crystal's structure or ground state is in some doubt; see the notes after the results.", "values": {"band_gap_eV": 3.5, "gap_type": "indirect", "valence_top_at": "zone-boundary point k = (0, 0.5, 0)", "conduction_bottom_at": "Γ", "least_direct_gap_eV": 4.12, "least_direct_gap_at": "Γ", "band_gap_with_spin_orbit_eV": 3.49, "least_direct_gap_with_spin_orbit_eV": 4.1}, "measured": ["Measured on Ta2O5 (phase not stated): band gap 4.0 eV (n-type).", "Measured on Ta2O5 (Amm2): band gap 4.0 eV (powder, diffuse reflectance).", "Measured on Ta2O5 (phase not stated): band gap 3.9 eV."], "structure": {"cell": {"a": 7.337, "b": 3.841, "c": 6.178}, "sites": [["Ta", "2a", 0, 0, 0], ["Ta", "2e", 0.25, 0, 0.4677], ["O", "2b", 0, 0.5, 0], ["O", "2e", 0.25, 0, 0.1238], ["O", "2f", 0.25, 0.5, 0.4335], ["O", "4i", 0.0644, 0, 0.6871]], "relaxed_in": "r²SCAN", "starting_structure": "a calculated one from the Materials Project"}, "ground_state": {"method": "r²SCAN", "program": "dft", "energy_above_hull_meV_per_atom": 43, "band_gap_eV": 2.51, "band_gap_with_spin_orbit_eV": 2.49, "magnetic_order": "none"}, "notes_on_the_results": {"notes": ["The remaining notes are on the crystal's structure and ground state.", "The crystal lies 43 meV per atom above another structure of this formula, one built by analogy with a form of Nb₂O₅, in space group C2/c.", "Another structure of this formula, one from the Materials Project in space group C2/m, lies 29 meV per atom below the crystal."]}, "run_times": {"this_property": ["HSE06 single point with band energies, 2 runs (14 atoms): 15 s (45 k-points, bands at 1 k-point) and 17 s (72 k-points, bands at 4 k-points) on 16 vCPUs (AMD EPYC).", "HSE06+SOC single point with band energies (14 atoms, 45 k-points, bands at 1 k-point): 87 s on 16 vCPUs (AMD EPYC).", "Together these used 32 vCPU-minutes."]}}